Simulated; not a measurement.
{"formula": "Fe10O11", "space_group": "P-1", "property": "altermagnetism and spin splitting", "method": {"name": "r²SCAN+U (U = 2.5 eV on Fe)", "program": "dft", "known_error": "Its classing of a given order agreed with a second analysis for all 137 antiferromagnets in our tests, so it is as sure as the calculated order and structure."}, "notes": ["In the calculated order, spins are parallel out to 2.90 Å, and opposed in all of the Fe3–Fe4 pairs at 2.94 Å and in none of the Fe1–Fe1 pairs at 2.99 Å. An element's sites are numbered as they come in the structure. The real crystal's pattern can be another.", "The remaining notes are on the crystal's structure and ground state.", "In our tests on oxides, the gap in r²SCAN with a U missed measured ones by 0.5 eV on average, and was about as often too wide as too narrow.", "r²SCAN+U can choose the wrong magnetic order, or give one to a crystal that really has none."], "caution": "The crystal's structure or ground state is in some doubt; see the notes after the results.", "values": {"is_altermagnet": false, "largest_spin_moment_within_a_sphere_μB": 3.93}, "structure": {"cell": {"a": 5.339, "b": 6.699, "c": 6.773, "alpha": 107.16, "beta": 99.28, "gamma": 104.33}, "sites": [["Fe", "2i", 0.0603, 0.6857, 0.9179], ["Fe", "2i", 0.1551, 0.0552, 0.7387], ["Fe", "2i", 0.2255, 0.402, 0.5641], ["Fe", "2i", 0.324, 0.7678, 0.3607], ["Fe", "2i", 0.4115, 0.1606, 0.1838], ["O", "1a", 0, 0, 0], ["O", "2i", 0.0809, 0.3748, 0.8282], ["O", "2i", 0.1752, 0.7235, 0.6535], ["O", "2i", 0.2567, 0.072, 0.4485], ["O", "2i", 0.3288, 0.447, 0.2904], ["O", "2i", 0.4409, 0.8397, 0.0965]], "relaxed_in": "r²SCAN+U (U = 2.5 eV on Fe)", "starting_structure": "a calculated one from the Materials Project"}, "ground_state": {"method": "r²SCAN+U", "program": "dft", "energy_above_hull_meV_per_atom": 51, "magnetic_order": "antiferromagnetic"}, "notes_on_the_results": {"notes": ["It isn't an altermagnet, since a translation takes one spin's atoms to the other's, which makes the two spins' bands the same at every k-point. None of the orders that were searched is one.", "The remaining notes are on the crystal's structure and ground state.", "Another structure of this formula, one from the Materials Project in space group P-1 too but with its atoms arranged differently, lies 9 meV per atom below the crystal.", "The lowest calculated mixture of competing phases rests on the fitted energy of Fe, with which that metal's compounds are usually off by 0.1 eV for each of its atoms, and seldom by over 0.3. Alloys and other metal-rich compounds of Fe are left out in r²SCAN+U, and one of them might lower the mixture."]}}